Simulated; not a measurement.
{"material": "amorphous B₅₃Mg₄₇ oxide", "nominal_atomic_percent": {"B": 23.4, "Mg": 20.75, "O": 55.85}, "how_its_cells_were_made": "The learned potential PET-MAD-S 1.6 cooled 6 melts of about 102 atoms (starting temperature 2800 to 3300 K) at 76 to 92 K/ps, with its pressure corrected to DFT's, to 45% of their starting temperature, and then to 300 K in a few ps. VASP, in r²SCAN+rVV10 without spin, then relaxed each glass's atoms and volume at 0 K. Springs kept the hot anions from pairing. So fast a quench leaves more disorder than a real glass has, and the composition may really crystallise or unmix.", "cell": "Number 6 of 6. One cell's values scatter about the glass's.", "atoms_in_the_cell": {"B": 24, "Mg": 21, "O": 57}, "structure": {"method": "A learned potential's quench, last relaxed in r²SCAN+rVV10 by our DFT code.", "cubic_cell_side_angstrom": 10.263, "positions_angstrom": {"B": [[1.68, 7.18, 0.17], [8.01, 7.08, 2.4], [8.81, 3.79, 10.06], [4.2, 0.72, 8.34], [3.88, 3.39, 2.33], [4.97, 0.9, 4.86], [6.4, 0.49, 9.18], [8.06, 2.72, 2.84], [2.76, 6.51, 6.12], [9.22, 3.68, 7.66], [1.62, 8.16, 2.37], [5.56, 6.64, 3.19], [9.51, 5.28, 1.53], [2.61, 1.35, 1.48], [4.68, 6.27, 0.64], [2.04, 2.22, 8.82], [0.71, 3.73, 5.74], [8.34, 7.26, 6.12], [5.72, 4.83, 6.97], [0.32, 9.48, 7.45], [8.7, 1.71, 1.2], [6.31, 7.04, 10.03], [9.89, 0.11, 5.23], [5.21, 9.26, 3.25]], "Mg": [[1.04, 9.93, 10.23], [5.83, 4.0, 4.44], [9.31, 1.09, 8.53], [7.76, 9.31, 0.64], [0.02, 0.31, 2.82], [2.36, 9.29, 5.17], [0.93, 3.29, 2.93], [2.96, 6.17, 3.31], [8.19, 8.54, 8.11], [0.41, 6.04, 7.94], [7.61, 8.84, 4.33], [6.52, 2.52, 6.98], [5.51, 1.11, 1.86], [2.94, 8.18, 7.96], [6.63, 4.59, 1.68], [4.03, 9.24, 0.25], [3.5, 2.37, 6.27], [8.66, 4.83, 4.99], [1.97, 4.74, 0.53], [3.6, 4.92, 8.42], [5.43, 7.24, 5.82]], "O": [[5.22, 5.87, 4.33], [4.12, 9.67, 8.49], [6.83, 4.44, 6.2], [8.51, 2.58, 7.41], [6.05, 0.19, 0.2], [3.53, 7.71, 6.05], [5.18, 3.69, 2.6], [0.83, 9.11, 1.82], [9.21, 6.46, 2.12], [1.47, 1.6, 2.13], [5.4, 6.05, 7.41], [5.54, 1.28, 8.36], [0.85, 0.24, 4.68], [3.68, 5.54, 0.04], [9.15, 4.37, 8.88], [9.14, 7.05, 7.2], [4.6, 6.48, 2.1], [0.37, 4.6, 1.62], [2.28, 3.5, 9.23], [3.78, 0.5, 5.31], [1.79, 3.09, 6.08], [2.79, 4.16, 2.5], [6.09, 5.72, 0.19], [0.95, 6.25, 9.79], [2.23, 8.12, 3.56], [2.28, 8.27, 9.84], [3.19, 1.62, 8.08], [7.65, 3.7, 3.64], [1.48, 9.03, 7.0], [4.59, 9.54, 2.14], [5.64, 8.09, 3.8], [7.89, 8.43, 2.39], [4.84, 3.77, 7.28], [7.26, 8.18, 6.28], [5.05, 7.6, 10.22], [6.92, 6.28, 2.68], [1.89, 7.01, 1.56], [10.1, 4.34, 6.81], [9.08, 0.41, 1.03], [7.44, 7.7, 9.74], [10.05, 9.35, 8.73], [0.09, 3.89, 4.56], [7.27, 2.07, 1.86], [2.4, 5.75, 5.12], [7.58, 0.09, 8.7], [5.76, 0.16, 3.94], [2.79, 0.51, 0.46], [5.45, 2.14, 5.27], [3.79, 2.08, 1.84], [8.77, 2.45, 10.2], [9.68, 10.19, 6.62], [0.93, 1.49, 8.96], [8.44, 4.62, 0.84], [2.38, 6.23, 7.47], [8.82, 0.07, 4.39], [8.51, 6.78, 4.87], [9.33, 2.34, 2.46]]}}, "density": {"method": "The volume that VASP's r²SCAN+rVV10 gave after the learned potential's quench.", "known_error": "It was 4% from the measured density (root mean square) in 45 oxide glasses and dense films.", "g_per_cm3": 2.58}, "thermal_conductivity": {"method": "Calculated by the harmonic theory of Allen and Feldman, in r²SCAN+rVV10 without spin, by our plane-wave PAW DFT code. That relaxed the cell's atoms again at its volume, to 0.003 eV/Å, and found its force constants by perturbation theory, at 500 eV and Γ. They were interpolated to 4×4×4 wavevectors, with the long-ranged forces of the Born charges. A mode's diffusivity sums its couplings to the others by the heat flux, and we gave that sum's delta function a Gaussian's standard deviation of 1.5 meV, which is four spacings of the lower half of the modes. The modes have Bose–Einstein statistics, and the structure is frozen at every temperature. Anharmonicity, the long free paths of sound waves, any electrons' heat and a film's interfaces are left out.", "known_error": "It usually reads low, and it failed its check on films. For about 55 bulk oxide glasses at room temperature, it gave a median 0.8 of the measured value, and 0.65 to 1.1 for eight in ten. About a quarter of those were measured as diffusivities, which we multiplied by our own heat capacities. For 19 oxide and nitride films the median was 0.8 too, but that range was 0.5 to 1.6, and it predicted the changes between one laboratory's films no better than assuming none. In–Zn and In–Ga–Zn oxides read 0.45 to 0.75, and no oxide of Hf or Zr could be checked. Other temperatures are nearly unchecked, and the cold values can be much lower still, as Si₃N₄'s was at 100 K.", "at_300_k_w_per_m_k": 0.956, "along_x_y_and_z_at_300_k_w_per_m_k": [1.01, 0.883, 0.975], "by_temperature_w_per_m_k": {"100 K": 0.485, "150 K": 0.684, "200 K": 0.812, "250 K": 0.897, "300 K": 0.956, "400 K": 1.03, "500 K": 1.08, "600 K": 1.11}}, "dielectric_response": {"method": "Perturbation theory in r²SCAN+rVV10 by our DFT code, on a shifted 2×2×2 mesh, with the ions' part from the harmonic modes at Γ. One soft mode can dominate that part in a cell.", "known_error": "These weren't themselves checked against measurements. In 356 oxide cells both constants were a median 2% above those of a method in VASP, whose static constant erred by about 25% against measured oxides. That one was 1.6 to 1.8 times too high for five of nine films with much La or Zr, and only 0.4 to 0.6 of the four highest measured constants, those of Nb₂O₅, SrTa₂O₆, LaLuO₃ and a bismuth borate.", "electronic_dielectric_constant": 2.54, "static_dielectric_constant": 6.87, "mean_born_charges_e": {"B": 2.08, "Mg": 2.06, "O": -1.63}}, "run_times": ["r²SCAN+rVV10 relaxation, perturbation theory with a field and Allen–Feldman sums in our DFT code (102 atoms): 372 s on 16 vCPUs (AMD EPYC)."]}